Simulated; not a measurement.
{"formula": "ZnSe", "space_group": "R3m", "property": "surface energy and band edges", "of": {"face": "(1 0 -1 1)", "terminations": ["Se, with Zn at 0.14 Å, Se at 0.77 Å, Zn at 0.91 Å and Se at 1.35 Å beneath it as cut", "Zn, with Se at 0.14 Å, Zn at 0.58 Å, Se at 0.72 Å and Zn at 0.96 Å beneath it as cut"]}, "method": {"name": "r²SCAN on a slab", "program": "dft"}, "notes": ["The cut breaks 8.9 Zn–Se (2.45 Å) bonds per nm², for the two new faces together.", "The slab's two sides differ, so its energy and stress are their means, and any pair of numbers is in the order of the terminations.", "The slab is bare and stoichiometric. A learned potential (PET-OMat) chose its cut.", "The remaining notes are on the crystal's structure and ground state.", "The gap in r²SCAN is typically 20 to 30% too narrow, by our tests."], "caution": "Some of these results are doubtful; see the notes after them.", "values": {"mean_surface_energy_J_per_m2": null, "ionisation_energy_eV": null, "electron_affinity_eV": null}, "structure": {"cell": {"a": 4.004, "c": 58.965}, "sites": [["Zn", "3a", 0, 0, 0], ["Zn", "3a", 0, 0, 0.1112], ["Zn", "3a", 0, 0, 0.2224], ["Zn", "3a", 0, 0, 0.3889], ["Zn", "3a", 0, 0, 0.6112], ["Zn", "3a", 0, 0, 0.8334], ["Se", "3a", 0, 0, 0.0416], ["Se", "3a", 0, 0, 0.1528], ["Se", "3a", 0, 0, 0.264], ["Se", "3a", 0, 0, 0.4306], ["Se", "3a", 0, 0, 0.6528], ["Se", "3a", 0, 0, 0.8751]], "relaxed_in": "r²SCAN", "starting_structure": "a calculated one from the Alexandria database", "slab": {"atoms": 60, "thickness_A": 17.3, "surface_cell": {"a": 4.0, "b": 19.79, "gamma": 95.8}}}, "ground_state": {"method": "r²SCAN", "program": "dft", "energy_above_hull_meV_per_atom": 0, "magnetic_order": "none"}, "notes_on_the_results": {"notes": ["As cut, the slab has an electric field inside, from a polar cut or from charge that passes between its sides, and it wasn't relaxed. Another termination of this face needn't have one. Such a field tilts a slab's levels, and makes its energy depend on its thickness. So its figures are unreliable, and none is given as a value."], "on_the_method": {"known_error": "None applies, since it gives no value."}}, "run_times": {"this_property": ["The learned potential PET-OMat, first guess at the structure, which DFT may not use (12 atoms): 9 s on 4 vCPUs (AMD EPYC).", "The learned potential PET-OMat, screening and relaxations of candidate slabs, 5 runs (at most 128 atoms): from 52 s (1 face) to 6.6 min (16 faces) on 16 vCPUs, summing to 12 min.", "r²SCAN relaxation in a fixed cell, 2 runs (3 k-points, cell with vacuum, 4 steps): 60 s (72 atoms) and 90 s (108 atoms) on 16 vCPUs (AMD EPYC).", "r²SCAN single point, 23 runs: from 16 s (24 atoms, 42 k-points) to 16 min (108 atoms, 24 k-points, cell with vacuum) on 16 vCPUs (AMD EPYC), summing to 1.8 h.", "r²SCAN single point, 5 runs (12 atoms): from 16 s (39 k-points) to 30 s (78 k-points) on 4 vCPUs (AMD EPYC), summing to 2.0 min.", "r²SCAN single point with band energies (108 atoms, 6 k-points, bands at 11 k-points, cell with vacuum): 4.0 min on 16 vCPUs (AMD EPYC).", "r²SCAN single point with band energies, 2 runs (12 atoms, bands at 1 k-point): 9 s (25 k-points) and 10 s (49 k-points) on 4 vCPUs (AMD EPYC).", "HSE06 single point, 2 runs: 25 s (12 atoms, 49 k-points) and 2.8 min (72 atoms, 2 k-points, cell with vacuum) on 16 vCPUs (AMD EPYC).", "Together these used 34 vCPU-hours.", "These runs were for 8 cuts of its faces together."]}}